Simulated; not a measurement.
{"formula": "SrPd4Au2", "space_group": "I4/mmm", "property": "Bader charges", "method": {"name": "r²SCAN, with Bader's analysis of the density", "program": "our DFT code", "known_error": "In our tests on over 100 crystals, our DFT code's and VASP's mean charges of an element differed by 0.01 e in the median, and by about 0.3 e at most, in perchlorates, where our DFT code's match a calculation with all the electrons."}, "notes": ["A Bader charge is not an oxidation state: in a salt it's usually smaller, and in an alloy it also counts how the atoms share the space.", "Our own script averages the atoms' charges, and gives any maximum of the density on a bond between two like atoms of a non-metal or metalloid to those atoms.", "Electrons between the atoms, as in an electride, count as an atom's unless the density has a maximum there.", "The values leave out spin–orbit coupling."], "structure": {"cell": {"a": 6.884, "c": 5.414}, "sites": [["Sr", "2a", 0, 0, 0], ["Pd", "8h", 0.3018, 0.3018, 0], ["Au", "4d", 0, 0.5, 0.25]], "relaxed_in": "r²SCAN", "starting_structure": "a calculated one from the Alexandria database"}, "values": {"mean_charges_e": {"Sr": 1.4, "Pd": -0.22, "Au": -0.26}, "mean_basin_volumes_Å3": {"Sr": 16.8, "Pd": 18.3, "Au": 19.1}}, "ground_state": {"method": "r²SCAN", "program": "our DFT code", "energy_above_hull_meV_per_atom": 77, "magnetic_order": "none"}, "run_times": {"this_property": ["Our DFT code, r²SCAN single point with Bader charges (7 atoms, 9×9×9 k-mesh): 28 s on 4 vCPUs (Intel Xeon)."]}}